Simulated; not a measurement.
{"film": "amorphous Ga–Zn oxide (Ga:Zn = 2:1)", "defect": "one added H", "method": "Plane-wave PAW DFT in VASP 6.6.1, with the potentials In_d, Ga_d_GW, Zn, O and H, at 450 eV, in a periodic amorphous cell of about 72 metal atoms, made self-consistent at the one k-point (¼, ¼, ¼). Each run begins with a rough one in PBEsol, which in a charged cell gives a BRMIX warning, as it starts from neutral atoms. Every run is a single point at a structure that r²SCAN relaxed in our DFT code, in a cell that a learned potential had quenched. A defect's structure is a minimum from a search about one site. It needn't be the lowest there, nor its charge the stable one. The cell has one defect for about 100 O, and a uniform background cancels any charge. Its O are matched to the perfect film's by the least movement, which also names any vacant site, and a distance from the defect is from the nearest of that site and its H. r²SCAN and LAK are meta-GGAs, and HSE06 is a screened hybrid. A quadrupole coupling, as NMR sees it, is C_Q = eQV_zz/h, where V_zz is the largest principal value in size of the electric field gradient at the nucleus, with the atoms at rest and no spin. η is that tensor's asymmetry, from 0 to 1, and near 1 the sign of C_Q means little. Q is 2.85783 for ²H, −25.58 for ¹⁷O, 772 for ¹¹⁵In, 107 for ⁷¹Ga and 122 for ⁶⁷Zn, in mb (Pyykkö, Mol. Phys. 116, 1328, 2018), the last good to 8%. The cores are frozen, so their polarisation is left out. The atoms described are any H, any hydroxyl's O, the nearest metal to any H on metal and, where electrons are trapped, the nearby metal or pair of metals whose spheres gain most s electrons in r²SCAN. Beside an H, those must also match the metals that hold the electrons in our DFT code. If that leaves no O or no metal, the most changed one is added, which is that within 4 Å whose 1s level the defect moves most, up or down. In, Ga and Zn count as bonded to O within 2.65, 2.35 and 2.5 Å, and to H within 2.45, 2.2 and 2.25, and H to O within 1.3.", "film's_making": "The film is modelled by 8 cubic, periodic and stoichiometric cells of 168 atoms, with no surface and no hydrogen of their own. A learned potential cooled each from a melt, at 10 K/ps from 1,900 to 700 K, at no pressure. r²SCAN relaxed the cells to zero pressure, though a cube keeps a shear stress of about 1 GPa, and aged them: it put a vacancy (neutral, and +2) or a proton at each O, or a hydride beside each metal atom, relaxed, undid that and relaxed again, and kept any form that was over 0.04 eV lower with no O–O or metal–metal bond. A wider search can still find lower ones. A sputtered or ALD film isn't made so, and its structure may differ.", "known_errors": "Against PySCF's r²SCAN with all electrons in 11 small molecules, the gradients at In, Ga and Zn were on average 10 to 12% too small with the usual potentials, and 2 to 4% with semicore ones, which free the next s and p shells. With either they were about 4% too small at O, and 3% too large at H. In four cells of amorphous InGaZnO₄, semicore potentials raised In's by 10%, Ga's by 9% and Zn's by 4%. No value here is corrected for that. In five defects' cells with the usual potentials, a cutoff of 600 eV or four k-points moved an element's in r²SCAN by under 1% on average. No larger cell was tried, and no second code has repeated a film.", "lab_check": "Against seven measured couplings of Zn, Ga and O in crystalline oxides and hydroxides, r²SCAN's median miss was 20%, which misses our bar of 15%, LAK's 20% and HSE06's 18%. r²SCAN's were 20 to 26% too small at three Ga, 43% at the one Zn, and up to 17% too large at three O. With semicore potentials, which we tried afterwards, its median miss was 18%. We found none at In or H, or in a film.", "series": "Quadrupole couplings: added H atoms in amorphous Ga–Zn oxide (Ga:Zn = 2:1)", "cell": {"name": "cell 6, site 112", "atoms_with_no_defect": "Ga48 Zn24 O96", "side_Å": 12.84, "film's_density_g/cm³": 5.08}, "charge": "−1", "hydrogen_is": "a hydroxyl", "atoms_within_4_Å_of_the_defect_or_described_below,_by_their_numbers_in_this_cell,_xyz_in_Å": "H 168: 0.00 0.00 0.00; O 115: 0.15 0.98 0.10; O 112: -0.05 -1.64 0.04; Zn 70: 0.57 1.29 -1.87; Ga 25: -0.31 1.33 1.93; Ga 39: 0.96 -1.54 1.70; Ga 29: -1.91 -1.96 0.07; Ga 1: 0.53 -2.09 -1.78; O 114: 2.44 -0.65 1.26; O 90: -0.02 -0.34 2.82; O 140: 0.46 -0.48 -2.79; Zn 55: 2.43 1.25 0.89; O 75: -2.38 -0.94 -1.56; O 131: -2.60 -1.14 1.49; O 93: 1.25 2.22 2.23; O 74: -2.03 1.61 2.32; O 141: -1.25 1.88 -2.64; O 81: 3.06 1.45 -1.07; O 127: 2.37 -2.32 -1.52; Ga 15: -2.10 0.32 -3.04; Zn 67: -3.43 0.70 1.32; Zn 50: -1.81 -1.32 3.23; O 145: 1.27 3.13 -2.08", "about_this_form": ["Its H is bonded as at charge +1, and metals nearby trap the two further electrons. Except in Ga-rich films with no In, such forms nearly always lie over their site's form at +1 in HSE06, even with the Fermi level at the conduction edge.", "The film doesn't go back once this defect is undone, so its changes include a lasting rearrangement."], "nuclei": [{"nucleus": "²H of atom 168", "is": "a hydroxyl's H", "neighbours_(and_how_many_O_each_metal_has)": "nearest O at 0.992 and 1.64 Å; its O has Ga at 1.92 Å (4 O), Zn at 2.04 Å (4 O), Zn at 2.43 Å (5 O)", "C_Q_MHz": {"r²SCAN": 0.207, "LAK": 0.205, "HSE06": 0.207}, "η": {"r²SCAN": 0.13, "LAK": 0.14, "HSE06": 0.13}}, {"nucleus": "¹⁷O of atom 115", "is": "a hydroxyl's O", "neighbours_(and_how_many_O_each_metal_has)": "Ga at 1.92 Å (4 O), Zn at 2.04 Å (4 O), Zn at 2.43 Å (5 O); H at 0.992 Å", "from_the_defect_Å": 0.99, "in_the_perfect_film": "Ga at 1.88 Å (4 O), Zn at 1.94 Å (4 O), Ga at 2.09 Å (5 O), Zn at 2.14 Å (5 O)", "moved_from_there_Å": 0.36, "in_the_perfect_film_in_r²SCAN": {"C_Q_MHz": -4.02, "η": 0.62}, "C_Q_MHz": {"r²SCAN": 5.9, "LAK": 5.81, "HSE06": 6.03}, "η": {"r²SCAN": 0.42, "LAK": 0.52, "HSE06": 0.41}}, {"nucleus": "⁷¹Ga of atom 1", "is": "a metal with a share of the trapped electrons", "neighbours": "O at 1.87, 1.90 and 1.96 Å; nearest metal Zn at 2.71 Å", "from_the_defect_Å": 2.79, "in_the_perfect_film": "O at 1.86, 1.89, 1.90, 2.06 and 2.09 Å; nearest metal Ga at 2.78 Å", "moved_from_there_Å": 1.8, "s_electrons_gained_in_r²SCAN": 0.13, "in_the_perfect_film_in_r²SCAN": {"C_Q_MHz": 21.7, "η": 0.3}, "C_Q_MHz": {"r²SCAN": 15.5, "LAK": 16.1, "HSE06": 16.2}, "η": {"r²SCAN": 0.84, "LAK": 0.93, "HSE06": 0.88}}], "other_atoms_within_4_Å": {"columns": "the atom (and its neighbours), its distance from the defect in Å, C_Q in MHz in the perfect film in r²SCAN, the same here in r²SCAN, LAK and HSE06, and η here in r²SCAN", "rows": ["O 112 (Ga3) 1.64 5.74 4.59 4.35 4.77 0.36", "Zn 70 (4 O) 2.34 19.7 -16.4 -16.8 -17.2 0.36", "Ga 25 (4 O) 2.36 -23.3 -28.9 -29.0 -30.3 0.16", "Ga 39 (4 O) 2.48 -23.6 -28.5 -28.7 -29.9 0.10", "Ga 29 (4 O) 2.74 22.9 30.0 30.3 31.1 0.77", "O 114 (Ga2Zn, was Ga3Zn) 2.83 3.98 5.55 5.18 5.71 0.60", "O 90 (Ga2Zn2) 2.84 2.11 2.43 2.32 2.53 0.26", "O 140 (Ga2Zn) 2.87 4.98 5.10 4.82 5.21 0.33", "Zn 55 (5 O) 2.87 22.2 13.2 13.5 13.3 0.59", "O 75 (Ga3Zn) 3.00 2.89 3.39 3.20 3.55 0.72", "O 131 (GaZn2) 3.21 4.00 4.46 4.26 4.57 0.66", "O 93 (Ga2Zn) 3.38 4.74 5.11 4.76 5.29 0.71", "O 74 (GaZn2) 3.48 5.83 5.58 5.22 5.74 0.56", "O 141 (GaZn2) 3.48 4.13 3.68 3.31 3.85 0.35", "O 81 (Ga2Zn) 3.55 4.02 3.77 3.53 3.89 0.29", "O 127 (Ga2Zn) 3.65 5.64 5.41 5.11 5.58 0.69", "Ga 15 (4 O) 3.71 21.6 22.1 22.1 22.8 0.51", "Zn 67 (4 O) 3.74 22.4 21.2 21.5 21.6 0.85", "Zn 50 (4 O) 3.93 33.2 34.6 35.2 34.8 0.60", "O 145 (GaZn3) 3.96 -2.64 -2.69 -2.53 -2.82 0.52"]}, "run_times": ["r²SCAN ground state, with core levels and field gradients, in VASP, 2 runs (168 to 169 atoms): 411 to 447 s each on 16 vCPUs (AMD EPYC, Intel Xeon).", "LAK ground state, with core levels and field gradients, in VASP (169 atoms): 665 s on 16 vCPUs (Intel Xeon).", "HSE06 ground state, with core levels and field gradients, in VASP (169 atoms): 6,870 s on 16 vCPUs (AMD EPYC)."]}